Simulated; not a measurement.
{"formula": "Zn5TeSe4", "space_group": "I-4m2", "property": "band gap", "method": {"name": "HSE06, without phonons or spin–orbit coupling, but for the values that name the coupling", "program": "dft", "known_error": "In our tests on 150 semiconductors to which it gave 1 to 4 eV, HSE06 missed the measured gap by 0.3 eV on average, and was up to about 1 eV too narrow in ionic ones."}, "notes": ["The change that spin–orbit coupling makes to the gap is from HSE06 made self-consistent with it.", "In our tests on 16 gaps under 4 eV, HSE06 with the coupling was 0.2 eV narrower than measured on average, and it can be 1 eV narrower in an ionic crystal."], "values": {"band_gap_eV": 2.07, "gap_type": "direct", "valence_top_at": "Γ", "conduction_bottom_at": "Γ", "least_direct_gap_eV": 2.07, "band_gap_with_spin_orbit_eV": 1.83, "least_direct_gap_with_spin_orbit_eV": 1.83}, "structure": {"cell": {"a": 4.077, "c": 28.696}, "sites": [["Zn", "2a", 0, 0, 0], ["Zn", "4e", 0, 0, 0.1937], ["Zn", "4e", 0, 0, 0.4034], ["Te", "2c", 0, 0.5, 0.25], ["Se", "4f", 0, 0.5, 0.0483], ["Se", "4f", 0, 0.5, 0.6451]], "relaxed_in": "r²SCAN", "starting_structure": "a calculated one from the Materials Project"}, "ground_state": {"method": "r²SCAN", "program": "dft", "energy_above_hull_meV_per_atom": 15, "band_gap_eV": 1.57, "band_gap_with_spin_orbit_eV": 1.37, "magnetic_order": "none"}, "run_times": {"this_property": ["HSE06 single point, 2 runs (10 atoms): 22 s (25 k-points) and 52 s (49 k-points) on 16 vCPUs (AMD EPYC).", "HSE06+SOC single point (10 atoms, 25 k-points): 2.9 min on 16 vCPUs (Intel Xeon).", "Together these used 66 vCPU-minutes."]}}